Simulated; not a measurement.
{"formula": "YAgSn", "space_group": "P6_3mc", "property": "Seebeck coefficient against doping and temperature", "of": {"carriers": "holes"}, "method": {"name": "Boltzmann equation at a constant relaxation time, on HSE06's bands with spin–orbit coupling, as our own script fitted them to its levels and r²SCAN's", "program": "The DFT code and BoltzTraP2 26.3.1", "known_error": "In our tests on five undoped semimetals at 300 K, it had the wrong sign in two, and missed the measured coefficients by 8 to 79 μV/K, while it gave another, Fe₂VAl, a false gap of about 1 eV. In later tests with the DFT code on ScAs and WSi₂, whose bands overlap by over 1 eV, it had the right signs, and missed their small coefficients by up to 7 μV/K. Our only test on a doped crystal whose bands overlap by over 0.1 eV in r²SCAN was Cu₃SbSe₄, which is really a semiconductor, and there it missed measured coefficients by up to 370 μV/K."}, "notes": ["Each mass is that of one parabolic band with as many holes and the same conductivity or Seebeck coefficient. Those are of the holes alone, and count the undoped crystal's own among them.", "The values without an axis are for grains of all orientations side by side.", "While one sign of carrier conducts, the coefficient depends on how the relaxation time changes with energy, and not on its length. The second set of values has scattering in proportion to the density of states, which in doped crystals missed measurements by more, nearly always falling short, and sometimes had the wrong sign. Among undoped semimetals it had the measured sign in CoSi, NbP, NbAs, TaAs and ScAs, but on r²SCAN's bands not in Fe₂VAl.", "Doping only moves the Fermi level in the static crystal's bands, which is crude at 10²¹ per cm³. Phonon drag and polarons are left out, and whether the crystal can be so doped or so heated isn't calculated."], "caution": "Some of these results are doubtful; see the notes after them.", "values": {"net_doping_per_cm3": [1e+18, 1e+19, 1e+20, 1e+21], "seebeck_coefficient_microvolt_per_K": {"300 K": [-13, -13, -12, 11], "600 K": [-23, -23, -21, 21], "900 K": [-28, -28, -25, 27]}, "seebeck_coefficient_with_scattering_by_density_of_states_microvolt_per_K": {"300 K": [9, 9, 11, -20], "600 K": [24, 24, 25, -27], "900 K": [29, 29, 28, -20]}, "seebeck_coefficient_by_axis_microvolt_per_K": {"a": {"300 K": [-13, -13, -12, 7], "600 K": [-22, -22, -21, 14], "900 K": [-28, -28, -26, 18]}, "c": {"300 K": [-14, -14, -12, 24], "600 K": [-24, -24, -20, 43], "900 K": [-28, -28, -21, 56]}}, "conductivity_over_relaxation_time_1e18_per_ohm_m_s": {"300 K": [73, 73, 70, 68], "600 K": [73, 73, 71, 69], "900 K": [74, 74, 72, 72]}, "conductivity_over_relaxation_time_by_axis_1e18_per_ohm_m_s": {"a": {"300 K": [92, 92, 89, 79], "600 K": [92, 92, 89, 80], "900 K": [93, 92, 90, 83]}, "c": {"300 K": [35, 35, 33, 46], "600 K": [36, 36, 34, 46], "900 K": [38, 38, 37, 48]}}, "undoped_seebeck_coefficient_microvolt_per_K": {"300 K": -13, "600 K": -23, "900 K": -28}, "undoped_seebeck_coefficient_with_scattering_by_density_of_states_microvolt_per_K": {"300 K": 9, "600 K": 24, "900 K": 29}, "undoped_seebeck_coefficient_by_axis_microvolt_per_K": {"a": {"300 K": -13, "600 K": -22, "900 K": -28}, "c": {"300 K": -14, "600 K": -24, "900 K": -28}}, "undoped_conductivity_over_relaxation_time_1e18_per_ohm_m_s": {"300 K": 73, "600 K": 73, "900 K": 74}, "undoped_conductivity_over_relaxation_time_by_axis_1e18_per_ohm_m_s": {"a": {"300 K": 92, "600 K": 92, "900 K": 93}, "c": {"300 K": 35, "600 K": 36, "900 K": 38}}, "undoped_carriers_of_each_sign_per_cm3": {"300 K": 3.5e+20, "600 K": 3.7e+20, "900 K": 4.1e+20}, "fermi_level_below_the_valence_band_top_eV": {"300 K": [0.74, 0.75, 0.77, 1.08], "600 K": [0.75, 0.76, 0.78, 1.07], "900 K": [0.77, 0.77, 0.79, 1.06]}, "conductivity_mass_in_electron_masses": {"300 K": [0.21, 0.21, 0.22, 0.42], "600 K": [0.22, 0.22, 0.23, 0.41], "900 K": [0.24, 0.24, 0.25, 0.41]}, "seebeck_mass_in_electron_masses": {"300 K": [0.2, 0.2, 0.2, 0.36], "600 K": [0.2, 0.2, 0.2, 0.38], "900 K": [0.21, 0.21, 0.21, 0.4]}, "highest_power_factor_over_relaxation_time_1e10_W_per_m_K2_s": {"300 K": 0.81, "600 K": 3.0, "900 K": 5.1}, "doping_at_that_power_factor_per_cm3": {"300 K": 1e+21, "600 K": 1e+21, "900 K": 1e+21}, "seebeck_coefficient_at_that_power_factor_microvolt_per_K": {"300 K": 11, "600 K": 21, "900 K": 27}, "overlap_of_these_bands_eV": 0.92}, "structure": {"cell": {"a": 4.705, "c": 7.447}, "sites": [["Y", "2a", 0, 0, 0], ["Ag", "2b", "1/3", "2/3", 0.1854], ["Sn", "2b", "1/3", "2/3", 0.7806]], "relaxed_in": "r²SCAN", "starting_structure": "a calculated one from the Materials Project"}, "ground_state": {"method": "r²SCAN", "program": "dft", "energy_above_hull_meV_per_atom": 0, "magnetic_order": "none"}, "notes_on_the_results": {"notes": ["The bands are r²SCAN's, corrected by a fit to HSE06's own levels at 50 k-points. Near the edges the fit misses a point that is left out of it by about 7 meV, on average.", "The bands have an overlap of 0.92 eV, against an overlap of 0.78 eV in r²SCAN with spin–orbit coupling. A narrow gap or an overlap can change much with the method, and these results with it.", "Within 0.3 eV of their top, the valence bands have maxima at a point near k = (0, 0, 0.15) (2 valleys). Here k is in the reciprocal axes of the conventional cell. Valleys with a barrier of under 15 meV between them count as one.", "BoltzTraP2 interpolated the bands from 663 k-points that symmetry leaves distinct, and misses further points in and around the overlap by about 2 meV.", "If the real crystal has a gap, even HSE06 may leave it too narrow or closed, since the structure was relaxed without one, which can move the bonds that set it.", "The undoped crystal's own electrons and holes change the coefficient by 10 μV/K or more up to 10²⁰ per cm³ at 300 K, up to 10²⁰ at 600 K and up to 10²⁰ at 900 K, and the second set's often at heavier doping and lower temperature too. Those values, of which some even have their sign reversed, hang on the overlap, and on giving electrons and holes the same relaxation time.", "The undoped values hang on the overlap, and the coefficient above all on the assumption that electrons and holes have the same relaxation time. At 300, 600 and 900 K the two sets disagree even in its sign, so the bands alone don't settle it.", "The highest power factor is sought among the dopings of 10¹⁷ to 10²¹ per cm³ that give the coefficient the carriers' own sign, and leave the Fermi level within 0.5 eV of the overlap. At 300, 600 and 900 K it is still rising at one of those limits. At 300, 600 and 900 K its coefficient is under 100 μV/K in size, so the carriers' own conduction of heat would leave a poor thermoelectric.", "The remaining notes are on the crystal's structure and ground state.", "Learned potentials relaxed some other structures of this formula and put them higher, and DFT didn't calculate them, so one may still be lower."]}, "run_times": {"this_property": ["r²SCAN+SOC single point with band energies, 10 runs (6 atoms, 486 k-points): from 13 s (bands at 8 k-points) to 32 s (bands at 121 k-points) on 16 vCPUs (AMD EPYC), summing to 4.2 min.", "Gaussian-process model of a hybrid's correction to the bands, 4 runs: 2 s each on 4 vCPUs (Intel Xeon), summing to 8 s.", "HSE06+SOC single point with band energies, 3 runs (6 atoms, 48 k-points, light settings): from 4.0 min (bands at 12 k-points) to 5.8 min (bands at 18 k-points) on 16 vCPUs (AMD EPYC), summing to 14 min.", "BoltzTraP2, band interpolation and Boltzmann transport (6 atoms, 22 bands, 663 irreducible k-points): 37 s on 4 vCPUs (AMD EPYC).", "BoltzTraP2, band interpolation and search for valleys (6 atoms, 22 bands, 663 irreducible k-points): 26 s on 4 vCPUs (AMD EPYC).", "Together these used 5.0 vCPU-hours."]}}